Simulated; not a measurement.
{"formula": "Rb2UO4", "space_group": "I4/mmm", "property": "relaxed structure and formation energy", "method": {"name": "r²SCAN", "program": "dft", "known_error": "On compounds of Pa to Cm in our tests, with or without rVV10, it missed over 50 measured formation enthalpies by 0.07 to 0.08 eV per atom and 147 volumes by 2.2% on average."}, "notes": ["A learned potential took the relaxation's first steps, and DFT finished it. No distortion of lower symmetry was looked for, except any that an order of spins or orbitals brings, so the crystal may be unstable against one.", "The values with spin–orbit coupling rest on a further run, with no atom moved. All the others leave it out. With Pa to Cm we haven't tested the coupling's effect on the formation energy against measurement, and it can differ much between functionals and between programs.", "The hull is built from a list of measured and predicted phases of these elements, in the same method. Most of those were relaxed by a learned potential and then loosely by DFT, which in a few left the potential's cell as it was.", "In our tests the cohesive energies of Th to Cm missed by up to 1 eV per atom.", "A label such as O1 counts that element's sites, in the structure's order.", "The formation energy is relative to bcc Rb, α-U and O₂ molecules.", "Uranium has no stable isotope, so this crystal is radioactive.", "Where empty 5f levels set the gap, that in r²SCAN can be far narrower than a hybrid functional's, and we haven't tested it against measurement.", "With spin–orbit coupling a gap in r²SCAN is usually too narrow, so it needn't be nearer the real one than the gap without."], "structure": {"cell": {"a": 4.363, "c": 13.939}, "sites": [["Rb", "4e", 0, 0, 0.3468], ["U", "2a", 0, 0, 0], ["O", "4c", 0, 0.5, 0], ["O", "4e", 0, 0, 0.1384]], "relaxed_in": "r²SCAN", "before_relaxation": {"source": "a calculated one from the Materials Project", "space_group": "I4/mmm", "cell": {"a": 4.354, "c": 13.94}, "sites": [["Rb", "4e", 0, 0, 0.3464], ["U", "2a", 0, 0, 0], ["O", "4c", 0, 0.5, 0], ["O", "4e", 0, 0, 0.1389]]}}, "values": {"formation_energy_eV_per_atom": -2.842, "energy_above_hull_meV_per_atom": 0, "cohesive_energy_eV_per_atom": 5.46, "band_gap_eV": 2.16, "gap_is_direct": false, "least_direct_gap_eV": 2.2, "density_g_per_cm3": 5.92, "volume_Å3_per_atom": 18.96, "magnetic_order": "none", "formation_energy_with_spin_orbit_eV_per_atom": -2.873, "band_gap_with_spin_orbit_eV": 1.61, "least_direct_gap_with_spin_orbit_eV": 1.84, "dimensions_of_bonding": 3, "is_polar": false, "nearest_neighbours_Å": {"U–O": 1.93, "Rb–O": 2.9}, "neighbours": {"Rb": "9 O (1 at 2.90, 4 at 3.05 and 4 at 3.09 Å)", "U": "6 O (2 at 1.93 and 4 at 2.18 Å, the nearest two 180° apart) [UO₆ octahedron, uneven bonds]", "O1": "2 U at 2.18 Å (180° apart) and 4 Rb at 3.05 Å", "O2": "1 U at 1.93 Å and 5 Rb (1 at 2.90 and 4 at 3.09 Å)"}, "shortest_distances_of_other_pairs_Å": {"Rb–U": 3.75}, "lowest_mixture_of_other_formulas": [{"formula": "Rb2U2O7", "space_group": "Imma", "share_of_atoms": 0.524, "formation_energy_eV_per_atom": -3.064, "structure_is_by_analogy": true}, {"formula": "Rb4UO5", "space_group": "P-1", "share_of_atoms": 0.476, "formation_energy_eV_per_atom": -2.408, "structure_is_by_analogy": true}], "energy_above_that_mixture_meV_per_atom": -90}, "measured": ["Measured: formation enthalpy -1922.7 kJ/mol, or -2.8468 eV/atom (298.15 K, solution calorimetry).", "Measured: formation enthalpy -1923 kJ/mol (298.15 K, solution calorimetry)."], "notes_on_the_results": {"notes": ["Through its 6 O, U shares corners with 4 U (U–O–U 180°). That count leaves out Rb.", "The Rb₂U₂O₇ in the mixture lies 12 meV per atom below a measured form, which is in space group P2_1/c (COD 1529012).", "Learned potentials relaxed some other structures of this formula and put them higher, and DFT didn't calculate them, so one may still be lower. The nearest is in space group Pbam, and is estimated to lie about 40 meV per atom higher.", "The relaxed crystal is itself among the listed phases, one from the Materials Project, and the Materials Project or the COD lists a sample in its space group.", "No moments survive from a start with parallel spins.", "The band gap is indirect, from the zone-boundary point k = (0, 0, 1) to the zone-boundary point k = (0.5, 0.5, 0). The least direct gap lies at the zone-boundary point k = (0, 0, 1). Here k is in the reciprocal axes of the conventional cell."]}, "run_times": {"relaxation_and_ground_state": ["r²SCAN single point, 3 runs (7 atoms): from 3 s (75 k-points) to 9 s (64 k-points, spin-polarised) on 4 vCPUs (AMD EPYC), summing to 19 s.", "r²SCAN relaxation (7 atoms, 64 k-points, 6 steps): 16 s on 4 vCPUs (AMD EPYC).", "r²SCAN single point with band energies, 2 runs (7 atoms, 64 k-points): 5 s (bands at 7 k-points) and 6 s (bands at 54 k-points) on 4 vCPUs (AMD EPYC).", "r²SCAN+SOC single point with band energies (7 atoms, 75 k-points, bands at 10 k-points): 15 s on 4 vCPUs (AMD EPYC).", "r²SCAN+SOC single point with band energies (7 atoms, 75 k-points, with a search for the band edges over many further k-points): 23 s on 16 vCPUs (AMD EPYC).", "Together these used 10 vCPU-minutes."]}}